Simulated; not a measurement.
{"formula": "SrSbF7", "space_group": "P-1", "property": "electronic permittivity and Born charges", "method": {"name": "HSE06 perturbation theory, with the ions held, on the structure from r²SCAN", "program": "dft", "known_error": "In our tests of HSE06 on 19 crystals without moments, the electronic permittivity was typically 2% from the measured one, and at worst 35% too low."}, "notes": ["The indices and the reflectance, at normal incidence, hold well below the gap and above the vibrations, and the polarisability is by Clausius and Mossotti's relation. A single permittivity is a mean over directions, and the single index and the reflectance follow from the mean electronic permittivity. The principal indices are listed lowest first, and the birefringence is their spread.", "Tensors have x along a and y in the plane of a and b, and a Born tensor is that of the atom at its site's listed position, with a row for each direction of the field. An element's sites are numbered in the structure's order.", "The structure's stability wasn't tested in HSE06.", "The values leave out spin–orbit coupling.", "The remaining notes are on the crystal's structure and ground state.", "The gap of a halide in r²SCAN is typically 25 to 35% too narrow, by our tests."], "caution": "The crystal's structure or ground state is in some doubt; see the notes after the results.", "structure": {"cell": {"a": 4.716, "b": 7.368, "c": 8.068, "alpha": 104.03, "beta": 83.98, "gamma": 98.64}, "sites": [["Sr", "2i", 0.2423, 0.3234, 0.3459], ["Sb", "2i", 0.3296, 0.1828, 0.8203], ["F", "2i", 0.0947, -0.0506, 0.8206], ["F", "2i", 0.1923, 0.1822, 0.6064], ["F", "2i", 0.0365, 0.3173, 0.9388], ["F", "2i", 0.2547, 0.6005, 0.5808], ["F", "2i", 0.4266, 0.5914, 0.1969], ["F", "2i", 0.5377, 0.8074, 0.9631], ["F", "2i", 0.6191, 1.0373, 0.705]], "relaxed_in": "r²SCAN", "starting_structure": "a guess, made by putting other elements into another crystal's structure, and relaxing or resizing it with learned potentials"}, "values": {"electronic_permittivity": 2.04, "refractive_index": 1.43, "principal_refractive_indices": [1.421, 1.428, 1.432], "birefringence": 0.011, "reflectance_below_the_gap": 0.031, "electronic_polarisability_Å3_per_formula_unit": 8.22, "electronic_permittivity_tensor": [[2.04, 0.01, 0], [0.01, 2.03, 0.01], [0, 0.01, 2.04]], "born_charges_e": [{"site": "Sr", "mean": 2.52, "tensor": [[2.48, 0.03, 0.03], [0.1, 2.51, 0.14], [-0.04, 0.14, 2.55]]}, {"site": "Sb", "mean": 4.14, "tensor": [[4.13, 0.13, 0.02], [0.04, 4.18, -0.12], [0.1, -0.13, 4.12]]}, {"site": "F1", "mean": -0.95, "tensor": [[-0.89, -0.39, -0.08], [-0.36, -1.27, -0.1], [-0.06, -0.07, -0.69]]}, {"site": "F2", "mean": -0.95, "tensor": [[-0.74, 0.06, -0.23], [0.08, -0.76, 0.28], [-0.26, 0.29, -1.35]]}, {"site": "F3", "mean": -0.8, "tensor": [[-0.94, 0.13, 0.16], [0.13, -0.69, -0.08], [0.15, -0.09, -0.77]]}, {"site": "F4", "mean": -1.19, "tensor": [[-1.51, 0.01, 0.02], [0.01, -1.01, -0.22], [0, -0.21, -1.06]]}, {"site": "F5", "mean": -0.95, "tensor": [[-0.76, -0.32, 0.05], [-0.31, -1.39, 0.17], [0.05, 0.15, -0.69]]}, {"site": "F6", "mean": -0.93, "tensor": [[-0.74, 0.06, -0.18], [0.06, -0.68, 0.09], [-0.13, 0.08, -1.36]]}, {"site": "F7", "mean": -0.89, "tensor": [[-1.02, 0.29, 0.21], [0.26, -0.9, -0.15], [0.19, -0.16, -0.75]]}]}, "ground_state": {"method": "r²SCAN", "program": "dft", "energy_above_hull_meV_per_atom": 0, "magnetic_order": "none"}, "notes_on_the_results": {"notes": ["The remaining notes are on the crystal's structure and ground state.", "The crystal's relaxation moved far from the starting structure."]}, "run_times": {"this_property": ["HSE06 single point (18 atoms, 12 k-points): 24 s on 16 vCPUs (Intel Xeon).", "HSE06 DFPT permittivity and Born charges with their ground state (18 atoms, 12 k-points, further k-points of its own for the field's response): 1.8 min on 16 vCPUs (Intel Xeon).", "Together these used 35 vCPU-minutes."]}}